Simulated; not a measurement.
{"material": "KTa₀.₂₅Nb₀.₇₅O₃/LaGaO₃ on KTa₀.₂₅Nb₀.₇₅O₃(001)", "family": "junctions of perovskite oxides", "design": {"substrate": "KTa0.25Nb0.75O3", "face": "001", "first": "KTa0.25Nb0.75O3", "second": "LaGaO3"}, "junction": "KTa₀.₂₅Nb₀.₇₅O₃/LaGaO₃ on KTa₀.₂₅Nb₀.₇₅O₃(001)", "structure": "perovskite", "substrate": "KTa₀.₂₅Nb₀.₇₅O₃", "face": "(001)", "method": {"program": "dft", "version": "0.2.0 for most permittivities and relaxations of superlattices", "settings": "PAW at 520 eV. Each layer is relaxed in r²SCAN as a strained bulk crystal. Its band edges are those of a dielectric-dependent hybrid, which is PBE0 with its share of exact exchange set once to the inverse of the layer's electronic permittivity in r²SCAN. r²SCAN adds the shifts from a finer k-mesh and from spin–orbit coupling. The potentials at the atoms of an r²SCAN superlattice line up the two layers, whose middles are held while the interfaces relax, and the barriers are the mean of its two interfaces'."}, "check_against_measurements": {"summary": "The barrier for holes was compared with five measured junctions (Schafranek et al., 2011; Treske et al., 2015; Baniecki et al., 2017; Kim et al., 2019; Hoffmann et al., 2026), which are too few for a verdict. Two of the five are photoemission values that their authors think 0.3 and 0.4 eV too small, and two more junctions were left out since laboratories disagree. Its mean error was 0.58 eV in a value, more than the measured values' mean size of 0.34 eV, and 0.43 eV in a change between two junctions, which beats predicting no change (0.73 eV) only through one of the five. Two barriers calculated as 1.1 eV were measured as 0.16 and 0.30 eV, and one calculated as −0.54 eV as 0.15 eV. HSE06, which hadn't been chosen beforehand, did better on the same five, with 0.37 eV in a value and 0.16 eV in a change. The barrier for electrons did worse than predicting no change, with a mean error of 1.2 eV on six junctions, whose values were derived from valence offsets and gaps, or from tunnelling fits that their authors call underestimates (Kim et al., 2017 and 2019; Cho et al., 2021). Alloys and the gaps are unchecked.", "properties": {"barrier for holes": {"bar": "missed, with too few cases, an error in a change of 0.43 eV, against a bar of 0.35 and 0.73 for predicting no change, and an error in a value of 0.58 eV, against a bar of 0.17", "least_change_taken_as_resolved": "0.75 eV"}}, "failed": {"barrier for electrons": "an error in a change of 0.83 eV, against a bar of 0.13 and 0.27 for predicting no change"}}, "warnings": "An alloy is one small ordered cell, the interfaces are undoped, and the atoms don't vibrate. Whether a layer could be grown, or would relax its strain, separate or take another structure, is untested. Each bulk layer keeps a centre of inversion, so a ferroelectric is calculated unpolarised. The superlattice's free planes can polarise. In five junctions with a titanate, barring their moves in the plane changed the r²SCAN line-up by up to 0.05 eV. Relaxed in the DFT code's r²SCAN, eleven alloys' lattice constants lay from 0.1% below to 0.8% above the interpolated ones, so an alloy's strains can be out by that much. Two B cations in equal amounts are in rock-salt order, whose gap may be far from a random alloy's. The layers share an AO plane at one interface and a BO₂ plane at the other, and the barriers are the mean of the two. Those planes leave no charge even where the cations' valences differ, so any electron gas is left out.", "definitions": "The barrier for electrons is the second layer's conduction edge less the first's, and that for holes is the first's valence edge less the second's. Of the four methods, the last is the result, and the only one that the check against measurements speaks of. The substrate only sets the lattice in the plane. Strain is positive under tension, against a lattice that in an alloy is interpolated linearly between calculated ones.", "barriers_from_the_first_layer_into_the_second_eV": {"r²SCAN": {"electrons": 2.196, "holes": -0.137}, "HSE06": {"electrons": 2.274, "holes": -0.083}, "dielectric-dependent hybrid": {"electrons": 2.294, "holes": 0.112}, "that hybrid with spin–orbit coupling": {"electrons": 2.316, "holes": 0.114}}, "calculated_alignment": "straddling (type I)", "layers": [{"material": "KTa₀.₂₅Nb₀.₇₅O₃", "is_an_ordered_model_of_an_alloy": true, "strains_along_the_cell_vectors_in_the_plane_percent": [0.0, 0.0], "principal_strains_in_the_plane_percent": [0.0, 0.0], "strain_along_the_growth_percent": 0.01, "mean_bonds_A": {"Ta–O": 1.996, "Nb–O": 1.998}, "mean_B_O_B_angles_degrees": {"in the plane": 180.0, "across the plane": 180.0}, "electronic_permittivity_r2scan": 5.52, "share_of_exact_exchange": 0.181, "orbitals_of_the_edges_r2scan": {"valence": {"O 2p": 1.0}, "conduction": {"Ta 5d": 0.015, "Nb 4d": 0.985}}, "gap_eV": {"r²SCAN": 1.993, "HSE06": 2.881, "dielectric-dependent hybrid": 3.043, "that hybrid with spin–orbit coupling": 3.019}, "structure_before_relaxing_A": {"symbols": ["O", "O", "O", "O", "O", "O", "O", "O", "O", "O", "O", "O", "Ta", "Nb", "Nb", "Nb", "K", "K", "K", "K"], "cell": [[5.649, 0.0, 0.0], [0.0, 5.649, 0.0], [0.0, 0.0, 7.989]], "positions": [[1.271025, 1.553475, -0.199722], [4.095525, 1.271025, 0.199722], [1.553475, 4.377975, -0.199722], [4.377975, 4.095525, 0.199722], [0.282454, 0.0, 1.99725], [2.542046, 2.8245, 1.99725], [1.271025, 1.553475, 4.194222], [4.095525, 1.271025, 3.794778], [1.553475, 4.377975, 4.194222], [4.377975, 4.095525, 3.794778], [-0.282454, 0.0, 5.99175], [3.106954, 2.8245, 5.99175], [0.0, 0.0, 0.0], [2.8245, 2.8245, 0.0], [0.0, 0.0, 3.9945], [2.8245, 2.8245, 3.9945], [2.8245, 0.0, 1.99725], [0.0, 2.8245, 1.99725], [2.8245, 0.0, 5.99175], [0.0, 2.8245, 5.99175]]}, "structure_after_relaxing_A": {"symbols": ["O", "O", "O", "O", "O", "O", "O", "O", "O", "O", "O", "O", "Ta", "Nb", "Nb", "Nb", "K", "K", "K", "K"], "cell": [[5.649, 0.0, 0.0], [0.0, 5.649, 0.0], [1.2e-05, -1e-05, 7.989655]], "positions": [[1.411068, 1.411091, 7.989617], [4.237901, 1.411053, 4.5e-05], [1.411111, 4.237938, 7.98961], [4.237943, 4.2379, 3.8e-05], [0.0001, -1.1e-05, 1.995743], [2.8244, 2.824479, 1.997378], [1.412139, 1.412164, 3.994866], [4.236888, 1.412089, 3.99478], [1.412124, 4.236901, 3.994875], [4.236873, 4.236826, 3.994789], [5.648912, 1e-06, 5.993912], [2.824612, 2.824512, 5.992277], [0.0, 0.0, -0.0], [2.8245, 2.8245, -0.0], [6e-06, -5e-06, 3.994828], [2.824506, 2.824495, 3.994828], [2.824536, -2.1e-05, 2.000396], [-2.4e-05, 2.824503, 2.000388], [2.824476, 1.1e-05, 5.989259], [3.6e-05, 2.824488, 5.989267]]}}, {"material": "LaGaO₃", "is_an_ordered_model_of_an_alloy": false, "strains_along_the_cell_vectors_in_the_plane_percent": [2.54, 2.54], "principal_strains_in_the_plane_percent": [2.54, 2.54], "strain_along_the_growth_percent": -2.17, "mean_bonds_A": {"Ga–O": 2.004}, "mean_B_O_B_angles_degrees": {"in the plane": 159.6, "across the plane": 154.7}, "electronic_permittivity_r2scan": 4.65, "share_of_exact_exchange": 0.215, "orbitals_of_the_edges_r2scan": {"valence": {"O 2p": 0.937, "La 5p": 0.015, "La 5d": 0.034, "La 4f": 0.01}, "conduction": {"O 2s": 0.249, "O 2p": 0.105, "Ga 4s": 0.51, "La 5s": 0.013, "La 6s": 0.08, "La 5d": 0.038, "La 4f": 0.006}}, "gap_eV": {"r²SCAN": 4.051, "HSE06": 5.071, "dielectric-dependent hybrid": 5.448, "that hybrid with spin–orbit coupling": 5.449}, "structure_before_relaxing_A": {"symbols": ["O", "O", "O", "O", "O", "O", "O", "O", "O", "O", "O", "O", "Ga", "Ga", "Ga", "Ga", "La", "La", "La", "La"], "cell": [[5.649, 0.0, 0.0], [0.0, 5.649, 0.0], [0.0, 0.0, 7.673583]], "positions": [[1.271025, 1.553475, -0.191862], [4.095525, 1.271025, 0.191862], [1.553475, 4.377975, -0.191862], [4.377975, 4.095525, 0.191862], [0.282417, 0.0, 1.918396], [2.542083, 2.8245, 1.918396], [1.271025, 1.553475, 4.028653], [4.095525, 1.271025, 3.64493], [1.553475, 4.377975, 4.028653], [4.377975, 4.095525, 3.64493], [-0.282417, 0.0, 5.755187], [3.106917, 2.8245, 5.755187], [0.0, 0.0, 0.0], [2.8245, 2.8245, 0.0], [0.0, 0.0, 3.836791], [2.8245, 2.8245, 3.836791], [2.8245, 0.0, 1.918396], [0.0, 2.8245, 1.918396], [2.8245, 0.0, 5.755187], [0.0, 2.8245, 5.755187]]}, "structure_after_relaxing_A": {"symbols": ["O", "O", "O", "O", "O", "O", "O", "O", "O", "O", "O", "O", "Ga", "Ga", "Ga", "Ga", "La", "La", "La", "La"], "cell": [[5.649, 0.0, 0.0], [0.0, 5.649, 0.0], [0.0, 0.0, 7.621019]], "positions": [[1.272977, 1.557922, 7.323836], [4.097477, 1.266578, 0.297183], [1.551523, 4.382422, 7.323836], [4.376023, 4.091078, 0.297183], [0.421153, 0.07878, 1.905255], [2.403347, 2.90328, 1.905255], [1.272977, 1.557922, 4.107692], [4.097477, 1.266578, 3.513327], [1.551523, 4.382422, 4.107692], [4.376023, 4.091078, 3.513327], [5.227847, -0.07878, 5.715764], [3.245653, 2.74572, 5.715764], [0.0, 0.0, 0.0], [2.8245, 2.8245, 0.0], [0.0, 0.0, 3.81051], [2.8245, 2.8245, 3.81051], [2.854584, -0.15298, 1.905255], [-0.030084, 2.67152, 1.905255], [2.794416, 0.15298, 5.715764], [0.030084, 2.97748, 5.715764]]}}], "superlattice": {"thicknesses_A": {"KTa₀.₂₅Nb₀.₇₅O₃": 22.0, "LaGaO₃": 24.8}, "atoms_held": [1, 3, 6, 8, 11, 14, 17, 20, 23, 26, 29, 31, 34, 36, 39, 42, 45, 48, 51, 53, 56, 59, 63, 66, 70, 73, 76, 79, 82, 85, 89, 92, 95, 98, 102, 105, 108, 111, 115, 118], "structure_before_relaxing_A": {"symbols": ["O", "O", "O", "O", "O", "O", "O", "O", "O", "O", "O", "O", "O", "O", "O", "O", "O", "O", "O", "O", "O", "O", "O", "O", "O", "O", "O", "O", "O", "O", "O", "O", "O", "Ta", "Ta", "Ta", "Nb", "Nb", "Nb", "Nb", "Nb", "Nb", "Nb", "Nb", "K", "K", "K", "K", "K", "K", "K", "K", "K", "K", "K", "O", "O", "O", "O", "O", "O", "O", "O", "O", "O", "O", "O", "O", "O", "O", "O", "O", "O", "O", "O", "O", "O", "O", "O", "O", "O", "O", "O", "O", "O", "O", "O", "O", "O", "O", "O", "O", "O", "O", "Ga", "Ga", "Ga", "Ga", "Ga", "Ga", "Ga", "Ga", "Ga", "Ga", "Ga", "Ga", "Ga", "La", "La", "La", "La", "La", "La", "La", "La", "La", "La", "La", "La", "La"], "cell": [[5.649, 0.0, 0.0], [0.0, 5.649, 0.0], [3.3e-05, -2.8e-05, 46.739863]], "positions": [[1.411089, 1.411073, 46.739825], [1.411068, 1.411091, 7.989617], [1.41108, 1.411081, 15.979272], [4.237913, 1.411043, 7.9897], [4.237925, 1.411033, 15.979355], [1.411132, 4.23792, 46.739818], [1.411111, 4.237938, 7.98961], [1.411123, 4.237928, 15.979265], [4.237955, 4.23789, 7.989693], [4.237967, 4.23788, 15.979348], [0.0001, 5.648989, 1.995743], [0.000112, 5.648979, 9.985398], [0.000124, 5.648969, 17.975053], [2.8244, 2.824479, 1.997378], [2.824412, 2.824469, 9.987033], [2.824424, 2.824459, 17.976688], [1.412139, 1.412164, 3.994866], [1.412151, 1.412154, 11.984521], [1.412163, 1.412144, 19.974176], [4.236888, 1.412089, 3.99478], [4.2369, 1.412079, 11.984435], [4.236912, 1.412069, 19.97409], [1.412124, 4.236901, 3.994875], [1.412136, 4.236891, 11.98453], [1.412148, 4.236881, 19.974185], [4.236873, 4.236826, 3.994789], [4.236885, 4.236816, 11.984444], [4.236897, 4.236806, 19.974099], [5.648912, 1e-06, 5.993912], [5.648924, 5.648991, 13.983567], [2.824612, 2.824512, 5.992277], [2.824624, 2.824502, 13.981932], [2.824636, 2.824492, 21.971587], [0.0, -0.0, -0.0], [1.2e-05, 5.64899, 7.989655], [2.4e-05, 5.64898, 15.97931], [2.824512, 2.82449, 7.989655], [2.824524, 2.82448, 15.97931], [6e-06, 5.648995, 3.994828], [1.8e-05, 5.648985, 11.984483], [3e-05, 5.648975, 19.974138], [2.824506, 2.824495, 3.994828], [2.824518, 2.824485, 11.984483], [2.82453, 2.824475, 19.974138], [2.824536, 5.648979, 2.000396], [2.824548, 5.648969, 9.990051], [2.82456, 5.648959, 17.979706], [5.648976, 2.824503, 2.000388], [5.648988, 2.824493, 9.990043], [5.649, 2.824483, 17.979698], [2.824476, 1.1e-05, 5.989259], [2.824488, 1e-06, 13.978914], [3.6e-05, 2.824488, 5.989267], [4.8e-05, 2.824478, 13.978922], [6e-05, 2.824468, 21.968577], [1.27301, 1.557894, 23.579623], [1.27301, 1.557894, 31.200642], [1.27301, 1.557894, 38.821661], [4.09751, 1.26655, 24.173989], [4.09751, 1.26655, 31.795008], [4.09751, 1.26655, 39.416027], [4.097477, 1.266578, 0.297183], [1.551556, 4.382394, 23.579623], [1.551556, 4.382394, 31.200642], [1.551556, 4.382394, 38.821661], [4.376056, 4.091051, 24.173989], [4.376056, 4.091051, 31.795008], [4.376056, 4.091051, 39.416027], [4.376023, 4.091078, 0.297183], [0.421186, 0.078752, 25.782061], [0.421186, 0.078752, 33.40308], [0.421186, 0.078752, 41.024099], [2.40338, 2.903253, 25.782061], [2.40338, 2.903253, 33.40308], [2.40338, 2.903253, 41.024099], [1.27301, 1.557894, 27.984498], [1.27301, 1.557894, 35.605517], [1.27301, 1.557894, 43.226536], [4.09751, 1.266551, 27.390133], [4.09751, 1.26655, 35.011152], [4.09751, 1.26655, 42.632171], [1.551556, 4.382394, 27.984498], [1.551556, 4.382394, 35.605517], [1.551556, 4.382394, 43.226536], [4.376056, 4.091051, 27.390133], [4.376056, 4.091051, 35.011152], [4.376056, 4.091051, 42.632171], [5.22788, 5.570192, 21.971551], [5.22788, 5.570192, 29.59257], [5.22788, 5.570192, 37.213589], [5.22788, 5.570192, 44.834608], [3.245686, 2.745692, 29.59257], [3.245686, 2.745692, 37.213589], [3.245686, 2.745692, 44.834608], [3.3e-05, 5.648972, 23.876806], [3.3e-05, 5.648972, 31.497825], [3.3e-05, 5.648972, 39.118844], [2.824533, 2.824472, 23.876806], [2.824533, 2.824472, 31.497825], [2.824533, 2.824472, 39.118844], [2.8245, 2.8245, -0.0], [3.3e-05, 5.648972, 27.687316], [3.3e-05, 5.648972, 35.308335], [3.3e-05, 5.648972, 42.929354], [2.824533, 2.824472, 27.687316], [2.824533, 2.824472, 35.308335], [2.824533, 2.824472, 42.929354], [2.854617, 5.495992, 25.782061], [2.854617, 5.495992, 33.40308], [2.854617, 5.495992, 41.024099], [5.618949, 2.671493, 25.782061], [5.618949, 2.671493, 33.40308], [5.618949, 2.671493, 41.024099], [2.794449, 0.152952, 21.971551], [2.794449, 0.152952, 29.59257], [2.794449, 0.152952, 37.213589], [2.794449, 0.152952, 44.834608], [0.030117, 2.977453, 29.59257], [0.030117, 2.977453, 37.213589], [0.030117, 2.977453, 44.834608]]}, "structure_after_relaxing_A": {"symbols": ["O", "O", "O", "O", "O", "O", "O", "O", "O", "O", "O", "O", "O", "O", "O", "O", "O", "O", "O", "O", "O", "O", "O", "O", "O", "O", "O", "O", "O", "O", "O", "O", "O", "Ta", "Ta", "Ta", "Nb", "Nb", "Nb", "Nb", "Nb", "Nb", "Nb", "Nb", "K", "K", "K", "K", "K", "K", "K", "K", "K", "K", "K", "O", "O", "O", "O", "O", "O", "O", "O", "O", "O", "O", "O", "O", "O", "O", "O", "O", "O", "O", "O", "O", "O", "O", "O", "O", "O", "O", "O", "O", "O", "O", "O", "O", "O", "O", "O", "O", "O", "O", "Ga", "Ga", "Ga", "Ga", "Ga", "Ga", "Ga", "Ga", "Ga", "Ga", "Ga", "Ga", "Ga", "La", "La", "La", "La", "La", "La", "La", "La", "La", "La", "La", "La", "La"], "cell": [[5.649, 0.0, 0.0], [0.0, 5.649, 0.0], [3.3e-05, -2.8e-05, 46.739863]], "positions": [[1.410783, 1.400393, 46.492053], [1.411068, 1.411091, 7.989617], [1.385692, 1.406999, 15.967801], [4.237913, 1.411043, 7.9897], [4.215368, 1.406831, 15.993051], [1.388657, 4.260382, 46.480395], [1.411111, 4.237938, 7.98961], [1.386116, 4.233949, 15.967326], [4.237955, 4.23789, 7.989693], [4.215845, 4.233112, 15.993667], [0.083934, 5.651617, 1.998278], [0.000112, 5.648979, 9.985398], [0.0259, 5.641424, 17.981205], [2.743039, 2.839832, 2.014641], [2.824412, 2.824469, 9.987033], [2.759587, 2.816264, 17.968195], [1.372426, 1.415213, 4.02511], [1.412151, 1.412154, 11.984521], [1.428191, 1.361579, 20.093166], [4.211469, 1.415103, 3.966846], [4.2369, 1.412079, 11.984435], [4.200115, 1.382371, 19.915752], [1.374081, 4.251967, 4.029928], [1.412136, 4.236891, 11.98453], [1.417305, 4.253637, 20.0888], [4.210974, 4.252453, 3.970808], [4.236885, 4.236816, 11.984444], [4.18804, 4.255811, 19.915024], [5.624551, 0.005488, 6.002829], [5.648924, 5.648991, 13.983567], [2.827028, 2.827949, 6.002511], [2.824624, 2.824502, 13.981932], [2.975579, 2.818061, 21.902529], [-0.038152, 0.028033, 0.097096], [1.2e-05, 5.64899, 7.989655], [0.086809, 5.645214, 15.970497], [2.824512, 2.82449, 7.989655], [2.90875, 2.820771, 15.979131], [0.115972, 5.657869, 4.056569], [1.8e-05, 5.648985, 11.984483], [0.089047, 5.634307, 19.980306], [2.935639, 2.834645, 3.930516], [2.824518, 2.824485, 11.984483], [2.940629, 2.811069, 19.98061], [2.847509, 5.666812, 2.004866], [2.824548, 5.648969, 9.990051], [2.862232, 5.641438, 17.952936], [5.679745, 2.843023, 2.00484], [5.648988, 2.824493, 9.990043], [5.696611, 2.816338, 17.970527], [2.854581, 0.004565, 6.001355], [2.824488, 1e-06, 13.978914], [0.020241, 2.82894, 6.003503], [4.8e-05, 2.824478, 13.978922], [0.040568, 2.802443, 22.038787], [1.532709, 1.301363, 23.70558], [1.27301, 1.557894, 31.200642], [1.274241, 1.555263, 38.826372], [4.219657, 1.350696, 24.087802], [4.09751, 1.26655, 31.795008], [4.098584, 1.265546, 39.417733], [4.284821, 1.44856, 0.038859], [1.520603, 4.299985, 23.705229], [1.551556, 4.382394, 31.200642], [1.550448, 4.378665, 38.822738], [4.229857, 4.250175, 24.094291], [4.376056, 4.091051, 31.795008], [4.374214, 4.089555, 39.417472], [4.224907, 4.289759, 0.019085], [0.371736, 0.064514, 25.801589], [0.421186, 0.078752, 33.40308], [0.41097, 0.073322, 41.009249], [2.438699, 2.864089, 25.798961], [2.40338, 2.903253, 33.40308], [2.415837, 2.907227, 41.022388], [1.255578, 1.581254, 27.969724], [1.27301, 1.557894, 35.605517], [1.222531, 1.59479, 43.187257], [4.083725, 1.251363, 27.406189], [4.09751, 1.26655, 35.011152], [4.057078, 1.221135, 42.664446], [1.590705, 4.414164, 27.969369], [1.551556, 4.382394, 35.605517], [1.596507, 4.426576, 43.196783], [4.422522, 4.051063, 27.387502], [4.376056, 4.091051, 35.011152], [4.421117, 4.047303, 42.677797], [5.405802, 5.631794, 21.899459], [5.231595, 5.563608, 29.59309], [5.22788, 5.570192, 37.213589], [5.338393, 5.63012, 44.795903], [3.244521, 2.747396, 29.595915], [3.245686, 2.745692, 37.213589], [3.153528, 2.759641, 44.825133], [0.052343, 5.609973, 23.888051], [3.3e-05, 5.648972, 31.497825], [-0.00219, 5.644409, 39.108859], [2.811659, 2.793719, 23.892449], [2.824533, 2.824472, 31.497825], [2.825797, 2.820506, 39.11438], [2.839467, 2.860751, 0.060494], [-0.011204, 5.660512, 27.689663], [3.3e-05, 5.648972, 35.308335], [0.020933, 5.628472, 42.896893], [2.840927, 2.836251, 27.689492], [2.824533, 2.824472, 35.308335], [2.797386, 2.809877, 42.930622], [2.81801, 5.553169, 25.788185], [2.854617, 5.495992, 33.40308], [2.854321, 5.478685, 41.019227], [5.631154, 2.70942, 25.725861], [5.618949, 2.671493, 33.40308], [5.618417, 2.654569, 41.019611], [2.891778, -0.022646, 22.193489], [2.791953, 0.16677, 29.592618], [2.794449, 0.152952, 37.213589], [2.829907, 0.096652, 44.835611], [0.033731, 2.986829, 29.574001], [0.030117, 2.977453, 37.213589], [-0.030101, 2.895543, 44.838747]]}}, "run_times": ["r²SCAN relaxation of a strained layer in the DFT code, 4 runs (20 atoms): 31 to 97 s each on 16 vCPUs (AMD EPYC, Intel Xeon).", "r²SCAN bands and permittivity of a strained layer in the DFT code, 2 runs (20 atoms): 63 to 73 s each on 16 vCPUs (AMD EPYC).", "r²SCAN, HSE06, dielectric-dependent hybrid and spin–orbit levels of a strained layer in the DFT code, 2 runs (20 atoms): 105 to 118 s each on 16 vCPUs (AMD EPYC).", "r²SCAN relaxation of the superlattice (120 atoms): 450 s on 16 vCPUs (Intel Xeon)."]}